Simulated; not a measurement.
{"formula": "In2CrF6", "space_group": "P-1", "property": "lattice thermal conductivity", "of": {"temperature_K": 300}, "method": {"name": "the phonons' Boltzmann equation with three-phonon, four-phonon and isotope scattering but none by spins, and wave-like tunnelling between branches, on forces from r²SCAN+U", "program": "The DFT code, phono3py 4.13 and FourPhonon 1.3, with our own scripts for the force constants", "known_error": "In our test of r²SCAN near 300 K on 7 crystals with such strongly damped phonons, it was typically a factor of 1.4 from the measured value, and mostly too low. None of those was a metal or a magnet, or held hydrogen."}, "notes": ["The crystal is taken as perfectly ordered, and any mixing of its elements on one kind of site, as in a solid solution, would usually lower the conductivity, and greatly if their masses differ widely.", "The conductivity is a mean over directions, for the perfect lattice as it is at 0 K, whether or not that survives to this temperature.", "The force constants were fitted to the forces in 78 randomly displaced supercells, with Born charges found by perturbation theory with PBEsol+U, on the crystal as relaxed in that, with a U of 2.8 eV on Cr.", "The forces are those of the antiferromagnetic state that was calculated, at 0 K. Heat that the spins carry is left out, and so is their scattering of phonons. That scattering would lower the lattice's part, above all where the spins are disordered. In our test at 300 K, MnF₂, MnO and MnTe, and NiO and Fe₂O₃ with a U, came out at 0.7 to 1.4 times their measured conductivities, but Cr₂O₃ at 3.4 times.", "The strongest bonds set the cubic forces' share, which says little of a loosely held atom.", "The carriers' medians are weighted by the heat that each mode carries, and that of the free path needn't be the product of the other two. These medians follow whichever modes still carry the heat, so more scattering can raise them.", "Branches are counted from the lowest at each wavevector.", "The phonons' mesh has 1,331 wavevectors, and a listed mode's share of the heat is that of all its equivalent wavevectors together. The modes nearest Γ also stand for the longer waves that the mesh misses, so their shares, and those of the lowest frequencies, depend on the mesh. The four-phonon rates are sampled at random, so the lifetime and share of a mode that is scattered mostly that way can be far off.", "Tunnelling between branches is in the conductivity, and is left out of the shares of the heat and of the medians.", "An element's sites are numbered in the order in which the structure lists them.", "The heat capacity and the diffusivity too are the vibrations' alone.", "Wavevectors q are in the reciprocal axes of the conventional cell.", "The remaining notes are on the crystal's structure and ground state.", "In our tests on five chlorides and bromides, the gap in r²SCAN with a U was up to 1.5 eV too narrow. We have tested no fluoride, whose gap may be several eV too narrow.", "r²SCAN+U can choose the wrong magnetic order, or give one to a crystal that really has none."], "caution": "Some of these results are doubtful; see the notes after them.", "structure": {"cell": {"a": 5.263, "b": 5.101, "c": 5.265, "alpha": 102.16, "beta": 95.75, "gamma": 85.65}, "sites": [["In", "2i", 0.3381, 0.3259, 0.5509], ["Cr", "1a", 0, 0, 0], ["F", "2i", 0.0373, 0.7324, 0.6607], ["F", "2i", 0.1711, 0.2736, 0.8737], ["F", "2i", 0.3687, 0.9448, 0.2792]], "relaxed_in": "r²SCAN+U (U = 1 eV on Cr)", "starting_structure": "a calculated one from the Alexandria database"}, "values": {"conductivity_W_per_m_K": 1.5, "conductivity_by_axis_W_per_m_K": {"a": 1.5, "b": 1.4, "c": 1.8}, "principal_conductivities_W_per_m_K": [1.3, 1.5, 1.9], "isotopically_pure_conductivity_W_per_m_K": 1.5, "conductivity_in_100_nm_grains_W_per_m_K": 1.4, "conductivity_by_axis_within_one_100_nm_grain_W_per_m_K": {"a": 1.4, "b": 1.3, "c": 1.5}, "frequency_below_which_heat_is_carried_in_100_nm_grains_cm-1": {"50%": 55, "90%": 292}, "percent_of_heat_by_the_lowest_three_branches_in_100_nm_grains": 63, "lattice_thermal_diffusivity_mm2_per_s": 0.65, "isochoric_heat_capacity_MJ_per_m3_K": 2.38, "heat_carriers": {"median_free_path_nm": 5.7, "median_speed_km_per_s": 1.9, "median_lifetime_ps": 2.9, "percent_of_heat_capacity_that_carries_half_the_heat": 1.9}, "frequency_below_which_heat_is_carried_cm-1": {"50%": 48, "90%": 262}, "percent_of_heat_by_frequency_cm-1": {"0 to 50": 52, "50 to 100": 21, "100 to 150": 7, "150 to 200": 6, "200 to 250": 3, "250 to 300": 2, "300 to 350": 2, "350 to 400": 2, "over 400": 5}, "percent_of_heat_by_branch": {"1": 20, "2": 28, "3": 20, "4": 3, "5": 3, "6": 2, "7 to 27": 24}, "modes_that_carry_the_most_heat": [{"branch": 3, "at": "q = (0, 0, 1/11)", "equivalent_wavevectors": 2, "frequency_cm-1": 20, "speed_km_per_s": 3.4, "lifetime_ps": 25, "percent_of_heat": 1.9}, {"branch": 2, "at": "q = (0, 0, 1/11)", "equivalent_wavevectors": 2, "frequency_cm-1": 14, "speed_km_per_s": 3.0, "lifetime_ps": 29, "percent_of_heat": 1.8}, {"branch": 2, "at": "q = (0, 1/11, 0)", "equivalent_wavevectors": 2, "frequency_cm-1": 14, "speed_km_per_s": 2.4, "lifetime_ps": 29, "percent_of_heat": 1.2}, {"branch": 3, "at": "q = (1/11, 0, 0)", "equivalent_wavevectors": 2, "frequency_cm-1": 22, "speed_km_per_s": 3.8, "lifetime_ps": 12, "percent_of_heat": 1.2}, {"branch": 2, "at": "q = (1/11, 1/11, 0)", "equivalent_wavevectors": 2, "frequency_cm-1": 21, "speed_km_per_s": 3.2, "lifetime_ps": 19, "percent_of_heat": 1.2}, {"branch": 1, "at": "q = (0, 0, 1/11)", "equivalent_wavevectors": 2, "frequency_cm-1": 12, "speed_km_per_s": 2.1, "lifetime_ps": 40, "percent_of_heat": 1.1}, {"branch": 2, "at": "q = (1/11, 0, 0)", "equivalent_wavevectors": 2, "frequency_cm-1": 14, "speed_km_per_s": 2.6, "lifetime_ps": 23, "percent_of_heat": 1.1}, {"branch": 3, "at": "q = (1/11, 0, −1/11)", "equivalent_wavevectors": 2, "frequency_cm-1": 30, "speed_km_per_s": 3.8, "lifetime_ps": 12, "percent_of_heat": 1.0}], "heat_capacity_weighted_anharmonic_linewidth_percent_of_frequency": 5.9, "cubic_forces_at_classical_thermal_displacements_percent_of_harmonic": 22, "four_phonon_percent_of_heat_carrying_phonons_scattering": 20, "tunnelling_percent_of_conductivity": 21}, "ground_state": {"method": "r²SCAN+U", "program": "dft", "energy_above_hull_meV_per_atom": 48, "magnetic_order": "antiferromagnetic"}, "notes_on_the_results": {"notes": ["The direction of the lowest principal value lies 43° from the normal to a and c.", "The conductivity would be 23% higher without four-phonon scattering, and 1% lower in the relaxation-time approximation.", "Our own correction for the longest sound waves, which phono3py's mesh samples poorly, gives 7% of the conductivity.", "The grains' walls are taken to scatter every phonon. The conductivity in grains includes 0.33 W/(m K) of tunnelling, which was calculated again with the walls' scattering added to the modes' widths. The values by axis within one grain include tunnelling.", "Tunnelling isn't calculated again for the mean values without four-phonon scattering and with one isotope of each element, but is held at 0.33 W/(m K).", "By the fitted force constants, the lowest optical mode at Γ is 72 cm⁻¹, with 89% of its kinetic energy on F (51% on F3 and 23% on F2) and 11% on In; and the lowest mode of the waves that double the cell, at q = (1/2, 0, 1/2), is 34 cm⁻¹, with 67% of its kinetic energy on In, 22% on F (12% on F3) and 11% on Cr. Under 40 cm⁻¹ the fit can be off by tens of cm⁻¹, and can hide a weak instability. A mode can be low because its atoms are heavy, so these shares needn't show which atom is held most loosely.", "At 300 K its phonons are strongly damped. Heat then also shifts their frequencies, which is left out, and can change the value by a third or more.", "A separate calculation of its harmonic spectrum, by frozen waves, found no imaginary mode at its own wavevectors."]}, "run_times": {"this_property": ["Drawing of randomly displaced supercells: 2 s on 4 vCPUs (AMD EPYC).", "r²SCAN+U single point, 82 runs (spin-polarised): from 20 s (54 atoms, 2×2×2 k-mesh) to 91 s (90 atoms, 12 k-points) on 16 vCPUs (AMD EPYC), summing to 66 min.", "PBEsol+U single point, 4 runs (18 atoms, spin-polarised): from 10 s (24 k-points, light settings) to 19 s (40 k-points) on 4 vCPUs (AMD EPYC), summing to 53 s.", "PBEsol+U single point (18 atoms, 140 k-points, spin-polarised): 13 s on 16 vCPUs (AMD EPYC).", "PBEsol+U search for the lowest filling of the orbitals, 2 runs (18 atoms, 12 k-points, spin-polarised, light settings): 9 to 10 s each on 4 vCPUs (AMD EPYC).", "PBEsol+U relaxation (18 atoms, 40 k-points, spin-polarised, 7 steps): 25 s on 16 vCPUs (AMD EPYC).", "PBEsol+U single point with band energies, 3 runs (18 atoms, 140 k-points, spin-polarised): from 13 s (bands at 15 k-points) to 38 s (bands at 130 k-points) on 16 vCPUs (AMD EPYC), summing to 67 s.", "PBEsol+U DFPT permittivity and Born charges with their ground state (18 atoms, 60 k-points, further k-points of its own for the field's response, spin-polarised): 44 s on 16 vCPUs (AMD EPYC).", "phono3py and FourPhonon, phonon Boltzmann transport with three-phonon scattering and randomly sampled four-phonon processes, after a fit of force constants to given forces (9 atoms, 1,331 three-phonon q-points): 12 min on 16 vCPUs (AMD EPYC).", "Together these used 21 vCPU-hours."]}}